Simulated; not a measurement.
{"formula": "Sc2SnPo4", "space_group": "C2/m", "property": "electric field gradients and quadrupole couplings", "method": {"name": "r²SCAN+rVV10", "program": "our DFT code", "known_error": "In our tests on 74 crystals, 83 quadrupole couplings of various elements lay typically 10% from the measured ones, and within 25% four times in five, though small ones can be far off."}, "notes": ["The gradients are for atoms at rest. Vzz is the tensor's principal value of largest size. A coupling is the size of eQVzz/h, for the isotope's tabulated quadrupole moment Q (Stone, IAEA, INDC(NDS)-0833, 2021). A site's number counts its element's sites in the structure's order.", "Spin–orbit coupling is left out, which can move the gradients at and beside Sn and Po. In our tests it moved some heavy elements' by next to nothing, and Bi's in Bi₂Se₃ by over half.", "We haven't compared a gradient at Po1 and Po2 with measurement, so the known error doesn't cover it.", "The remaining notes are on the crystal's structure and ground state.", "Nearly all the compounds of Po from which the hull is built are copies of like elements' compounds, so a missing competing phase is likelier than usual.", "Without spin–orbit coupling, the gap in r²SCAN+rVV10 of a compound of Pb, Bi or Po can be far wider than the real one, as it is in PbTe and Bi₂Te₃.", "With spin–orbit coupling a gap in r²SCAN+rVV10 is usually too narrow, so it needn't be nearer the real one than the gap without."], "structure": {"cell": {"a": 16.433, "b": 4.294, "c": 7.424, "beta": 115.01}, "sites": [["Sc", "4i", 0.2545, 0, 0.2794], ["Sn", "2a", 0, 0, 0], ["Po", "4i", 0.1252, 0, 0.4715], ["Po", "4i", 0.358, 0, 0.0226]], "relaxed_in": "r²SCAN+rVV10", "starting_structure": "a guess, made by putting other elements into another crystal's structure, with its cell estimated from like compounds, by learned potentials and a fit to DFT's volumes"}, "values": {"sites": {"Sc": {"Vzz_1e21_V_per_m2": -0.3, "asymmetry": 0.51, "Vzz_axis": "at 59° to its shortest bond (to Po)", "isotope": "45Sc", "quadrupole_coupling_size_MHz": 1.61, "highest_NQR_line_MHz": 0.335}, "Sn": {"Vzz_1e21_V_per_m2": 1.17, "asymmetry": 0.32}, "Po1": {"Vzz_1e21_V_per_m2": 26.2, "asymmetry": 0.39}, "Po2": {"Vzz_1e21_V_per_m2": -28.7, "asymmetry": 0.38}}}, "ground_state": {"method": "r²SCAN+rVV10", "program": "our DFT code", "energy_above_hull_meV_per_atom": 45, "magnetic_order": "none"}, "repeats": [{"of": "a calculation of field gradients", "report": ["Electric field gradients at Sc, by VASP in r²SCAN+rVV10, for the crystal at rest. Vzz is the tensor's principal value of largest size, in 10²¹ V/m², and η its asymmetry. C_Q is the size of eQVzz/h, for ⁴⁵Sc, which has spin 7/2 and Q = −220 mb. Every atom is held where it was in our DFT code's calculation of the field gradients.", "Sc: Vzz = −0.33 at 59° to its shortest bond (to Po) and η = 0.50, so ⁴⁵Sc has C_Q = 1.78 MHz and its highest NQR line at 0.371 MHz.", "Vzz at other sites: Sn +1.11, Po1 +24.3, Po2 −26.4.", "Spin–orbit coupling is left out, which can move the gradients at and beside Sn and Po.", "In our tests in r²SCAN, gradients of under 10²¹ V/m² differed between the two codes by 0.09 × 10²¹ or more at one site in ten.", "The number of sites follows from the structure, which the repeat holds, so it isn't checked."]}], "notes_on_the_results": {"notes": ["The remaining notes are on the crystal's structure and ground state.", "Spin–orbit coupling takes the ground state's density of states at the Fermi level from 0.00 to 0.10 per eV per atom."]}, "run_times": {"this_property": ["Our DFT code, r²SCAN+rVV10 single point with electric field gradients (7 atoms, 160 k-points): 40 s on 4 vCPUs (Intel Xeon)."]}}